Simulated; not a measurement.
{"subject": "Diffusion of one Ti adatom on TiN(111), with a full layer of F in the places of the next N", "series": ["Adatoms on TiN(111), with a full layer of F in the places of the next N, in which the adatom changes"], "substrate": "The cell has Ti₄₈F₁₂N₃₆O₁₂ and one adatom, in 10.35 × 10.35 Å at 120°, and is 24.9 Å high. The slab was cut from the bulk crystal, with 7 atomic layers, of which 4 are Ti. The lowest 3 are held at the bulk's places. A held layer of O covers its back. Its lattice constants are r²SCAN+rVV10's. The full, ordered layer is an idealised ending. The clean slab was relaxed in each semilocal method, also from one random shake, which found nothing lower by over 0.02 eV.", "method": {"r²SCAN+rVV10": "Plane-wave PAW in the DFT code, with a cutoff of 570 eV (the middle of a smooth one), 3 × 3 k-points centred on Γ, Gaussian smearing of 0.15 eV extrapolated to zero, and a dipole correction. Spin is collinear, with a free moment. Each site and saddle is converged to 0.03 eV/Å on DFT's own forces, and each saddle's DFT curvature along its path is negative or nearly zero, unless a doubt says otherwise. Forces had an SCF tolerance of 1e-6 eV an atom, which is looser than the default. Each energy had the default, and the program's search for lower electronic states.", "rev-vdW-DF2": "Converged in the same way in the same cell, with a cutoff of 510 eV. Its points began at r²SCAN+rVV10's, and it had no search of its own for other sites or paths.", "RPBE": "Converged in the same way in the same cell, with a cutoff of 510 eV. Its points began at r²SCAN+rVV10's, and it had no search of its own for other sites or paths.", "search": "The learned potential PET-MAD-S v1.6.0 and then PET-OMat-S v1.0.0, corrected to this case's 53 r²SCAN+rVV10 points, proposed the structures. From 6 unlike places it found 4 sites and traced 5 paths between sites. Exchange with the surface's atoms isn't covered. Every energy here is DFT's, but which sites a saddle joins, and the stability of each point in other directions, rest on that corrected potential. Two uncorrected potentials also relaxed starts on and between the surface's caps. DFT tried 1 proposal of theirs, which gave no site under the lowest until then.", "left_out": "The energies have no zero-point or thermal part, and no spin–orbit coupling. The cell is neutral, and the surface has no defects but those named."}, "known_errors": ["Against 87 measured barriers on flat faces, mostly of metals, r²SCAN+rVV10's median error is 26% (0.08 eV), more often too high than too low, which misses our mark of 20%. Between cases that share an adatom or a substrate and differ by over 0.1 eV, it has the right order in 169 of 186 pairs, with a mean error of 47% of the mean difference. The measurements have errors too, and those of different laboratories sometimes differ severalfold. Only 9 of them aren't on metals (Ge(001), Si(001), TiO2(110), graphene), and there the median error is 31% (0.09 eV), or 26% in PBEsol.", "Against 26 measured adsorption energies of metal atoms, nearly all on metals, r²SCAN+rVV10's median error is 26% (0.53 eV; always guessing the measured median gives 15%), and it binds too strongly in 21. That misses our mark of 10%.", "A harder search from other starts, begun on another potential, was made for 19 random cases of this sort (4 slower ones, on the less symmetric faces above all, had not ended, and may do worse). It changed 1 of 18 barriers by over 0.03 eV (+0.12 eV), and 3 more had a value in only one of the searches. Rearranged structures are only met by chance, and it met one over 0.1 eV below the usual search's lowest in 4 of those cases. In one its lowest site was 0.1 eV (3%) lower.", "Thicker or wider slabs of this sort weren't tried with an adatom."], "meanings": "An adsorption energy is from the clean slab and the free atom, and is negative where the atom binds. A barrier for hopping is the highest saddle on the lowest route that was found from the adatom's lowest site to a copy of it, less that site's energy. A structure counts as rearranged, and not as a site, if an atom of the slab has left its place, or if the adatom lies over 2 Å below where it would touch the slab from above (by covalent radii). The capping F isn't counted in that height, so a site may lie between the caps or under them. At a site no such F has come off the slab.", "doubts": ["Some of these results are doubtful; see the notes after them."], "energies_eV": {"adsorption energy": {"r²SCAN+rVV10": -2.191, "rev-vdW-DF2": -2.745, "RPBE": -3.08}, "adsorption energy in the rearranged structure": {"r²SCAN+rVV10": -2.52}}, "not_found": ["r²SCAN+rVV10 has no barrier for hopping in the easiest direction, as the paths that were tried lead down into a rearranged structure."], "agreement_between_methods": ["The adsorption energy spans 0.889 eV among these 3 methods, or 33% of their mean size.", "They agree on the sign of each energy that more than one of them gives."], "sites_and_saddles_in_r²SCAN+rVV10": {"lowest site": {"nearest_neighbours_A": "3 F at 1.99, 1 Ti at 2.32", "height_over_the_clean_slab's_outermost_atom_A": 0.71, "most_displaced_atom_of_the_slab": "F, by 0.80 Å", "adatom's_Bader_charge_e": 1.24, "adatom's_Hirshfeld_moment_muB": 0.0, "change_in_the_work_function_eV": -0.35, "atoms_around_the_adatom_A": "Ti 0.00 0.00 0.00; F -1.00 1.73 0.05; F 1.99 0.00 0.05; F -1.00 -1.72 0.05; Ti 0.00 0.00 -2.32; Ti -0.08 2.79 -1.81; Ti 2.45 -1.33 -1.81; Ti -2.38 -1.46 -1.81; Ti 2.45 1.33 -1.81; Ti -0.07 -2.79 -1.81; Ti -2.38 1.46 -1.81; F 1.73 2.99 -0.69; F 1.73 -2.99 -0.69; F -3.45 0.00 -0.69; N 0.90 1.55 -3.16; N 0.90 -1.55 -3.16; N -1.79 0.00 -3.16"}, "rearranged structure": {"energy_over_the_lowest_site_eV": -0.329, "nearest_neighbours_A": "1 F at 1.78, 2 F at 1.88, 1 Ti at 2.54", "height_over_the_clean_slab's_outermost_atom_A": 1.05, "most_displaced_atom_of_the_slab": "F, by 2.35 Å, with its neighbours 1 Ti at 1.78 Å", "adatom's_Bader_charge_e": 1.55, "adatom's_Hirshfeld_moment_muB": 0.0, "change_in_the_work_function_eV": 0.32, "atoms_around_the_adatom_A": "Ti 0.00 0.00 0.00; F -0.70 1.21 1.11; F 1.87 -0.25 -0.02; F -0.71 -1.74 -0.02; Ti -0.32 0.55 -2.46; Ti -0.37 -2.27 -2.08; Ti 2.15 -0.81 -2.08; F 1.48 -2.57 -1.08; N 0.57 -0.98 -3.44; Ti 2.20 1.96 -2.23; Ti -2.80 -0.92 -2.23; F 1.43 3.58 -1.07; F -3.82 0.55 -1.07; N 0.57 2.07 -3.46; N -2.07 0.54 -3.46; Ti -0.34 3.44 -2.24; Ti -2.81 2.01 -2.24"}}, "clean_surface": {"work_function_eV": {"r²SCAN+rVV10": 4.28, "rev-vdW-DF2": 4.67, "RPBE": 4.54}, "top_layer's_d_band_centre_from_the_Fermi_level_eV": {"r²SCAN+rVV10": {"Ti": 0.63}}}, "free_atom": {"moment_muB": {"r²SCAN+rVV10": 4.0, "rev-vdW-DF2": 3.5, "RPBE": 3.7}, "note": "Each is that method's lowest state, while the real atom has 2 unpaired electrons (by ASE's table)."}, "notes_on_the_results": {"doubts": ["The search met a structure in which the atom has gone beneath the surface, or displaced or reacted with its atoms, and which is 0.33 eV lower in r²SCAN+rVV10. So any barriers are those of a metastable adatom, and the barrier to that structure, which wasn't calculated, may be lower."]}, "run_times": ["r²SCAN+rVV10 relaxation of a clean slab (108 atoms): 615 s on 16 vCPUs (AMD EPYC).", "search for sites and paths on the learned potential PET-MAD-S v1.6.0 (109 atoms): 203 s on 8 vCPUs (Intel Xeon).", "r²SCAN+rVV10 single points that steer the search in the DFT code, 11 runs (109 atoms): 18 to 54 s each on one H100.", "search for sites and paths on the learned potential PET-MAD-S v1.6.0, corrected to the DFT points so far (109 atoms): 1,331 s on 8 vCPUs (AMD EPYC).", "search for sites and paths on the learned potential PET-OMat-S v1.0.0, corrected to the DFT points so far, 2 runs (109 atoms): 595 to 7,626 s each on 8 vCPUs (Intel Xeon).", "r²SCAN+rVV10 points that settle a minimum, and its search for lower states, in the DFT code, 3 runs (109 atoms): 72 to 184 s each on one H100.", "r²SCAN+rVV10 points that settle a saddle, and its search for lower states, in the DFT code, 2 runs (109 atoms): 127 to 984 s each on one H100.", "search for sites between the caps, on the learned potential PET-MAD-S v1.6.0 (109 atoms): 58 s on 16 vCPUs (Intel Xeon).", "search for sites between the caps, on the learned potential PET-OMAD-S v1.0.0 (109 atoms): 150 s on 16 vCPUs (AMD EPYC).", "search for sites and paths on the learned potential PET-OMat-S v1.0.0, corrected to the DFT points so far (109 atoms): 299 s on 16 vCPUs (Intel Xeon).", "r²SCAN+rVV10 single point of a clean slab, with the search for lower states, in the DFT code (108 atoms): 613 s on 16 vCPUs (AMD EPYC).", "r²SCAN+rVV10 states of a free atom in the DFT code (1 atoms): 54 s on 8 vCPUs (AMD EPYC).", "rev-vdW-DF2 relaxation of a clean slab, 2 runs (108 atoms): 41 to 285 s each on 16 vCPUs (AMD EPYC).", "rev-vdW-DF2 single point of a clean slab, with the search for lower states, in the DFT code (108 atoms): 246 s on 16 vCPUs (AMD EPYC).", "rev-vdW-DF2 states of a free atom in the DFT code (1 atoms): 124 s on 8 vCPUs (AMD EPYC).", "rev-vdW-DF2 points that settle a minimum, and its search for lower states, in the DFT code (109 atoms): 42 s on one H100.", "RPBE relaxation of a clean slab, 2 runs (108 atoms): 29 to 284 s each on 16 vCPUs (AMD EPYC).", "RPBE single point of a clean slab, with the search for lower states, in the DFT code (108 atoms): 239 s on 16 vCPUs (AMD EPYC).", "RPBE states of a free atom in the DFT code (1 atoms): 61 s on 8 vCPUs (AMD EPYC).", "RPBE points that settle a minimum, and its search for lower states, in the DFT code (109 atoms): 65 s on one H100."]}